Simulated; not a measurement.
{"formula": "YZrCo8B2", "space_group": "Cmmm", "property": "magnetic moments under pressure", "method": {"name": "r²SCAN, from cells of slightly less and more volume with the shape and atoms relaxed, at 0 K", "program": "dft", "known_error": "In our tests of r²SCAN on three strongly magnetic metals, the net moment's fall with pressure was within 12% of the measured one in two of them, but three times too small in YFe₂, and in 29 crystals whose d ln m/d ln V was 1 or more, another meta-GGA found no magnetic order in half, and typically differed by a factor of two in the rest."}, "notes": ["The remaining notes are on the crystal's structure and ground state.", "r²SCAN puts the magnetic metals Cr, Fe and Co too low in energy beside many of their compounds, so one that has been made can seem unstable, most of all where that element is among its competing phases.", "r²SCAN can give a metal moments that are too large, or that the real one lacks, and can choose the wrong order."], "caution": "Some of these results are doubtful; see the notes after them.", "values": {"log_moment_slope_with_log_volume": 1.12, "hydrostatic_bulk_modulus_GPa": 178}, "structure": {"cell": {"a": 5.025, "b": 8.43, "c": 6.802}, "sites": [["Y", "2a", 0, 0, 0], ["Zr", "2d", 0, 0, 0.5], ["Co", "4i", 0, 0.3311, 0], ["Co", "4l", 0, 0.5, 0.2825], ["Co", "8m", 0.25, 0.25, 0.2892], ["B", "4j", 0, 0.3328, 0.5]], "relaxed_in": "r²SCAN", "starting_structure": "a calculated one, made by putting other elements into a structure from the Materials Project or the Crystallography Open Database and relaxing it with the learned potential PET-OMat"}, "ground_state": {"method": "r²SCAN", "program": "dft", "energy_above_hull_meV_per_atom": 91, "magnetic_order": "antiferromagnetic"}, "notes_on_the_results": {"notes": ["With 2% less and more volume (steps of 0.02 in ln V), and the shape and atoms relaxed, in the same magnetic order, the pressure changes by +3.72 and −3.39 GPa, which is a bulk modulus of 178 GPa. Each 1% of volume changes a by 0.46%, b by 0.30% and c by 0.24%.", "The integral of the spin density's size, which is 1.15 μB per atom, changes by −2.29% when squeezed and by +2.20% when stretched, so d ln m/d ln V is 1.12.", "Its elastic constants didn't settle whether the structure is mechanically stable, and these results are for it with its symmetry kept."]}, "run_times": {"this_property": ["r²SCAN relaxation in a fixed cell, 8 runs (24 atoms, 324 k-points, spin-polarised): from 68 s (3 steps) to 4.0 min (5 steps) on 16 vCPUs, summing to 21 min."]}}